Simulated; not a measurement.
{"formula": "Zn3BeTe4", "space_group": "P-43m", "property": "point defect", "of": {"defect": "Be on Zn's site"}, "method": {"name": "HSE06 supercell at one k-point, with the atoms held where r²SCAN+rVV10 left them after a search in PBEsol, and corrected for its size", "program": "VASP 6.6.1, with our DFT code for the band gap and the permittivities, and pydefect 0.10.1 for the correction"}, "notes": ["Charges from +2 to −2 were calculated, in a supercell of 48 atoms whose images lie 10.3 Å apart. There, at one mean-value k-point, away from Γ, VASP relaxed 14 defect structures with PBEsol, and then, with r²SCAN+rVV10, the best at each charge that the defect held. A relaxation stops, often at its first step in the second functional, once it is predicted to gain under 4 meV more in the first or 8 meV in the second, and that gain is counted. One that runs out of steps may have up to 50 meV left. The size correction (after Kumagai and Oba) uses a static permittivity of 9.8.", "An electron that might trap itself beside it wasn't sought. Only the nearest neighbours are listed, so longer bonds may be left out.", "The remaining notes are on the crystal's structure and ground state.", "The gap in r²SCAN+rVV10 is typically 20 to 30% too narrow, by our tests.", "With spin–orbit coupling a gap in r²SCAN+rVV10 is usually too narrow, so it needn't be nearer the real one than the gap without."], "caution": "Some of these results are doubtful; see the notes after them.", "values": {"host_band_gap_eV": 2.78, "stable_charges": [0], "transition_levels": []}, "structure": {"cell": {"a": 5.972}, "sites": [["Zn", "3c", 0, 0.5, 0.5], ["Be", "1a", 0, 0, 0], ["Te", "4e", 0.2393, 0.2393, 0.2393]], "relaxed_in": "r²SCAN+rVV10", "starting_structure": "a calculated one, made by putting other elements into a structure from the Materials Project or the Crystallography Open Database and relaxing it with the learned potential PET-OMat"}, "ground_state": {"method": "r²SCAN+rVV10", "program": "our DFT code", "energy_above_hull_meV_per_atom": 12, "magnetic_order": "none"}, "notes_on_the_results": {"notes": ["VASP then ran HSE06 on one of the defect's structures and on the perfect cell, with the atoms held. Those are the states that were stable in r²SCAN or might become so, and the hybrid hasn't tested any other charge. The valence-band top is the perfect cell's highest level, moved by r²SCAN's step from its k-point to the true top, and the gap of 2.8 eV is HSE06's by our DFT code. These values leave out spin–orbit coupling, which narrows the ground state's gap by 0.28 eV.", "The defect is neutral at every Fermi level, with no level found in the gap. No positive state was found to be stable in the gap. No negative state was found to be stable in the gap.", "Counting from the valence-band top, the study from r²SCAN+rVV10's energies, in the same gap, has no level in the gap.", "At a charge of 0, it has 4 Te at 2.48 Å, where Zn had 4 Te at 2.63 Å.", "HSE06 often makes so wide a gap too narrow, by a few tenths of an eV or, in the widest, by over 2 eV, so levels may lie further from one edge or both than is given, and one just inside the true gap may be missed."], "on_the_method": {"known_error": "This sort of defect wasn't checked systematically, but donors' levels deeper than 0.1 eV were 0.3 eV from measured ones on average, and anion vacancies' 0.5 eV."}}, "run_times": {"this_property": ["Our DFT code, r²SCAN single point, 2 runs (8 atoms): 6 s (54 k-points) and 8 s (256 k-points) on 4 vCPUs (AMD EPYC).", "Our DFT code, r²SCAN single point with band energies, 2 runs (8 atoms, 54 k-points): 5 s (bands at 4 k-points) and 8 s (bands at 19 k-points) on 4 vCPUs (AMD EPYC).", "Our DFT code, HSE06 single point (8 atoms, 54 k-points): 18 s on 16 vCPUs (AMD EPYC).", "Our DFT code, r²SCAN single point with band energies (8 atoms, 5×5×5 k-mesh, bands at 4 k-points): 9 s on 4 vCPUs (AMD EPYC).", "Our DFT code, r²SCAN DFPT Γ-point phonons, permittivity and Born charges with their ground state (8 atoms, 5×5×5 k-mesh, further k-points of its own for the field's response): 93 s on 4 vCPUs (Intel Xeon Platinum 8124M).", "pydefect, finite-size charge corrections, 11 runs: 2 s each on 4 vCPUs (Intel Xeon), summing to 22 s.", "Its runs, timed or not, include those on the perfect crystal, and the semilocal search for the defect's structures."]}}